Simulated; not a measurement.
{"formula": "SrMnO2Br", "space_group": "Cmcm", "property": "altermagnetism and spin splitting", "method": {"name": "r²SCAN+U (U = 1.7 eV on Mn)", "program": "dft", "known_error": "Its classing of a given order agreed with a second analysis for all 137 antiferromagnets in our tests, so it is as sure as the calculated order and structure."}, "notes": ["The remaining notes are on the crystal's structure and ground state.", "In our tests on oxides, the gap in r²SCAN with a U missed measured ones by 0.5 eV on average, and was about as often too wide as too narrow.", "r²SCAN+U can choose the wrong magnetic order, or give one to a crystal that really has none."], "structure": {"cell": {"a": 5.764, "b": 12.438, "c": 5.478}, "sites": [["Sr", "4c", 0, 0.1136, 0.25], ["Mn", "4c", 0, 0.4921, 0.25], ["O", "8e", 0.2755, 0, 0], ["Br", "4c", 0, 0.7432, 0.25]], "relaxed_in": "r²SCAN+U (U = 1.7 eV on Mn)", "starting_structure": "a calculated one from the Alexandria database"}, "values": {"is_altermagnet": false, "largest_spin_moment_within_a_sphere_μB": 3.22}, "ground_state": {"method": "r²SCAN+U", "program": "dft", "energy_above_hull_meV_per_atom": 0, "magnetic_order": "antiferromagnetic"}, "notes_on_the_results": {"notes": ["In the calculated order, spins are opposed in all of the Mn–Mn pairs at 2.75 Å. The real crystal's pattern can be another.", "It isn't an altermagnet, since a translation takes one spin's atoms to the other's, which makes the two spins' bands the same at every k-point. None of the orders that were searched is one."]}}